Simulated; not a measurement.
{"material": "P4/nmm TaMoN(001) on P4/mmm BaNb₇O₉(001)", "family": "joints between two conductors", "design": {"substrate": "BaNb7O9", "film": "TaMoN", "fit": 1}, "method": "One abrupt interface between two stoichiometric slabs in vacuum, at 0 K, with the film strained to the substrate. Indices are on the axes of each space group's standard setting. Each crystal was relaxed beforehand in r²SCAN+rVV10 in VASP. The learned potential PET-MAD ranked its faces and endings, and with D3 chose the arrangement, and but for magnetic metals and some other magnets set the film's thinning and inner displacements and each slab's far face, which DFT holds as they are. r²SCAN+rVV10 in our DFT code (PAW, 480 eV, dipole correction) relaxed up to 6 Å on each side of the interface, and the same atoms of each slab alone, for up to three pairs of endings. The values are those of the pair with the highest work of separation less the cost of its two cuts, which is the potential's less what the bare slabs gain in DFT.", "check_against_measurements": {"summary": "The works were compared with published values for 30 pairs. The 6 pairs of solid elements, whose values rest on estimated surface energies, were 0.27 J/m² off (root mean square), but the 24 of a metal on a carbide, nitride or boride, mostly measured as liquid drops and then raised by 28% (the median by which the solid metals' calculated surface energies exceed their liquids' measured surface tensions), were 1.3 J/m² too high on average, and their differences hardly beat predicting none (1.15 against 1.26 J/m²). The work functions of 41 faces, nearly all of elements, were 0.31 eV off, and 0.11 eV too low on average. Works between other compounds, and the distance, are unchecked. About a fifth of the library was added after this comparison: most of its magnets, ordered alloys and semimetals, every crystal of over 24 atoms, and those with Pr, Nd or a noble gas.", "properties": {"work of separation": {"bar": "missed, with an error in a change of 1.18 J/m², against a bar of 0.45 and 1.44 for predicting no change", "least_change_taken_as_resolved": "1.45 J/m²"}, "contact potential": {"bar": "missed, with an error in a change of 0.41 eV, against a bar of 0.30 and 0.82 for predicting no change", "least_change_taken_as_resolved": "0.45 eV"}}}, "warnings": ["Nothing tests how far the two crystals would react in time, or whether this interface could be grown. Other faces, endings or oxygen contents can give very different values."], "substrate": {"formula": "BaNb7O9", "space_group": "P4/mmm", "lattice_lengths_A": [4.191, 4.191, 12.408], "face": "(001)", "cells_in_the_ending": 1, "outer_planes_before_relaxing": "NbO₂, Nb₂O at 2.1 Å", "on_the_relaxed_bare_face": "each element's outermost atom lies at a depth of 0.0 Å for O, 0.1 Å for Nb and 10.3 Å for Ba", "bare_work_function_eV": 3.02}, "film": {"formula": "TaMoN", "space_group": "P4/nmm", "lattice_lengths_A": [3.072, 3.072, 7.81], "face": "(001)", "cells_in_the_ending": 1, "outer_planes_before_relaxing": "N, Ta at 0.3 Å, Mo at 2.2 Å", "on_the_relaxed_bare_face": "each element's outermost atom lies at a depth of 0.0 Å for N, 0.4 Å for Ta and 2.3 Å for Mo", "note": "The lattice lengths are the unstrained crystal's, and the bare levels the strained film's.", "bare_work_function_eV": 2.61}, "fit": "2 cells of TaMoN(001) on 1 of BaNb₇O₉(001), with [1-10] along [100], in 17.6 Å² and 41 atoms; the film is strained by −3.5% and −3.5% in the plane and +2.7% along its normal", "values": {"work_of_separation_J_per_m2": 2.36, "shortest_distance_across_A": 2.24, "contact_potential_eV": -0.41}, "standard_errors": {}, "definitions": {"work_of_separation_J_per_m2": "The energy to part the interface into two relaxed slabs, with the film still strained.", "shortest_distance_across_A": "The shortest distance between an atom of the substrate and one of the film.", "contact_potential_eV": "The film's work function less the substrate's, on the bare faces that join."}, "search": ["the learned potential PET-MAD, with D3's dispersion, relaxed 32 placings of 2 pairs of endings, and has a work of separation of 2.14 J/m² for this one", "BaNb₇O₉ ends, before relaxing and in one cell of its face, in NbO₂, Nb₂O at 2.1 Å", "TaMoN ends, before relaxing and in one cell of its face, in N, Ta at 0.3 Å, Mo at 2.2 Å"], "other_endings": ["in the same DFT with BaNb₇O₉ ending in BaO, NbO₂ at 2.0 Å, which ranks 1.00 J/m² behind: contact potential +1.42 eV and work of separation 1.37 J/m², with a bare work function of 1.20 eV for BaNb₇O₉ and Ta–O nearest across (its joined cell's furthest atom, of Ta, moved 0.30 Å)"], "bonding": "shortest distance across 2.24 Å (N–Nb, the film's atom first); contacts within 1.17 times their covalent radii and 0.7 Å of both atoms' shortest: N–Nb 5.7 per nm² at 2.24 Å, Ta–O 11.4 per nm² at 2.27 Å", "structure": {"cell_A": [[4.191, 0.0, 0.0], [0.0, 4.191, 0.0], [0.0, 0.0, 40.32]], "symbols": "Ba O O O Nb Nb Nb O Nb O O O Nb Nb Nb O O N Ta Mo Mo Ta N N Ta Mo Mo Ta N N Ta Mo Mo Ta N N Ta Mo Mo Ta N", "substrate_atoms": 17, "positions_from_the_learned_potential_A": [[0.0, 0.0, 7.05], [2.09, 2.1, 6.95], [4.19, 2.1, 8.88], [2.09, 0.0, 8.88], [2.1, 2.1, 9.0], [4.19, 2.09, 10.99], [2.1, 4.19, 10.99], [0.0, 4.19, 11.08], [2.1, 2.09, 13.1], [0.0, 2.1, 13.13], [2.09, 0.0, 13.13], [0.0, 0.0, 15.16], [0.0, 2.09, 15.25], [2.1, 4.19, 15.25], [2.1, 2.1, 17.15], [0.0, 2.1, 17.38], [2.1, 0.0, 17.38], [2.1, 0.0, 33.37], [0.01, 0.0, 33.01], [2.1, 4.19, 31.11], [0.01, 4.19, 29.54], [2.1, 0.0, 27.69], [0.01, 0.0, 27.33], [2.1, 0.0, 25.39], [0.01, 0.0, 25.03], [2.1, 4.19, 23.18], [0.01, 4.19, 21.63], [2.1, 0.0, 19.69], [0.01, 0.0, 19.45], [0.01, 2.1, 33.37], [2.1, 2.1, 33.01], [0.01, 2.1, 31.11], [2.1, 2.1, 29.54], [0.01, 2.1, 27.69], [2.1, 2.1, 27.33], [0.01, 2.1, 25.39], [2.1, 2.1, 25.03], [0.01, 2.1, 23.18], [2.1, 2.1, 21.6], [0.01, 2.1, 19.69], [2.1, 2.1, 19.4]], "relaxed_positions_A": [[0.0, 0.0, 7.05], [2.09, 2.1, 6.95], [4.19, 2.1, 8.88], [2.09, 0.0, 8.88], [2.1, 2.1, 9.0], [4.19, 2.09, 10.99], [2.1, 4.19, 10.99], [0.0, 4.19, 11.08], [2.1, 2.09, 13.1], [0.0, 2.09, 13.12], [2.1, -0.0, 13.12], [0.0, -0.0, 15.15], [0.0, 2.09, 15.24], [2.1, 4.19, 15.24], [2.1, 2.09, 17.11], [0.0, 2.09, 17.37], [2.1, -0.0, 17.37], [2.1, -0.0, 33.34], [0.0, -0.0, 32.97], [2.1, 4.19, 31.07], [0.0, 4.19, 29.5], [2.1, -0.0, 27.65], [0.0, -0.0, 27.29], [2.1, -0.0, 25.36], [0.0, -0.0, 24.99], [2.1, 4.19, 23.12], [0.0, 4.19, 21.57], [2.1, -0.0, 19.64], [0.0, -0.0, 19.39], [0.0, 2.09, 33.34], [2.1, 2.1, 32.97], [0.0, 2.09, 31.07], [2.1, 2.09, 29.5], [0.0, 2.1, 27.65], [2.1, 2.1, 27.29], [0.0, 2.1, 25.36], [2.1, 2.1, 24.99], [0.0, 2.09, 23.12], [2.1, 2.09, 21.55], [0.0, 2.1, 19.64], [2.1, 2.09, 19.34]], "largest_force_eV_per_A": 0.061}, "run_times": ["structure search with the learned potential PET-MAD and D3 (41 atoms): 64 s on 16 vCPUs (Intel Xeon).", "r²SCAN+rVV10 relaxation of a slab in our DFT code, 5 runs (17 to 41 atoms): 36 to 132 s each on 16 vCPUs (Intel Xeon).", "r²SCAN+rVV10 single point of a slab in our DFT code, 5 runs (17 to 41 atoms): 17 to 65 s each on 16 vCPUs (Intel Xeon)."]}